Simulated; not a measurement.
{"formula": "SrCe(PO4)2", "space_group": "C2/m", "property": "spin–orbit splittings at the band edges", "method": {"name": "r²SCAN with spin–orbit coupling", "program": "dft", "known_error": "In our tests on 11 semiconductors with no atom heavier than tellurium, r²SCAN's split-off energies were typically 5% under the measured ones (in Carrier and Wei, arXiv:cond-mat/0403409), while its gaps are usually too narrow, and its spin splittings have had only one test against measurement (Sakano et al., arXiv:1205.3005)."}, "notes": ["The bands, and so the gap, were made self-consistent with spin–orbit coupling, with no atom moved.", "The crystal has an inversion, which with time reversal keeps every level twofold, so no band's spins are split.", "Coordinates of k are in the reciprocal axes of the conventional cell.", "The remaining notes are on the crystal's structure and ground state.", "The gap in r²SCAN is typically 20 to 30% too narrow, by our tests."], "caution": "The crystal's structure or ground state is in some doubt; see the notes after the results.", "values": {"r²SCAN_gap_without_the_coupling_eV": 1.6, "r²SCAN_gap_with_the_coupling_eV": 1.52, "valence_top_at": "zone-boundary point k = (0, 0, 0.5)", "conduction_bottom_at": "zone-boundary point k = (0.5, 0.5, −0.5)", "valence_spin_splitting_meV": 0, "valence_spin_splitting_coefficient_α_eV_Å": 0, "conduction_spin_splitting_meV": 0, "conduction_spin_splitting_coefficient_α_eV_Å": 0}, "structure": {"cell": {"a": 8.17, "b": 5.416, "c": 7.923, "beta": 91.92}, "sites": [["Sr", "2a", 0, 0, 0], ["Ce", "2c", 0, 0, 0.5], ["P", "4i", 0.3762, 0, 0.7397], ["O", "4i", 0.2618, 0, 0.5792], ["O", "4i", 0.2933, 0, 0.9061], ["O", "8j", 0.016, 0.2649, 0.2755]], "relaxed_in": "r²SCAN", "starting_structure": "a calculated one, made by putting other elements into a structure from the Materials Project or the Crystallography Open Database and relaxing it with the learned potential PET-OMat"}, "ground_state": {"method": "r²SCAN", "program": "dft", "energy_above_hull_meV_per_atom": 54, "magnetic_order": "none"}, "notes_on_the_results": {"notes": ["Without the coupling, neither edge is a threefold level that lies clear of the other bands, so no split-off energy is given.", "The remaining notes are on the crystal's structure and ground state.", "The crystal lies 54 meV per atom above another structure of this formula, one built by analogy with a form of SrNpP₂O₈, in space group Cmce."]}, "run_times": {"this_property": ["r²SCAN+SOC single point with band energies (12 atoms, 48 k-points, with a search for the band edges over many further k-points): 17 s on 16 vCPUs (Intel Xeon)."]}}